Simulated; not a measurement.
{"formula": "PbMgMn2Cl8", "space_group": "P2/m", "property": "refractive index and optical absorption", "method": {"name": "r²SCAN+U+rVV10 by independent particles, moved to HSE06's gap, without excitons, local fields, phonons or spin–orbit coupling", "program": "dft", "known_error": "We have no test on magnets, and in our tests on 54 other crystals with direct gaps over 1.2 eV, it missed the refractive index measured below the gap by 3% on average."}, "notes": ["In a magnet one shift for all transitions is crude, and those within an ion's own shell, which colour many such crystals, are missing. If p, d or f levels of Pb form a band edge, spin–orbit coupling mixes them, which can brighten a weak or forbidden transition, though not one that parity forbids, and can shrink the spread between polarisations.", "Spin–orbit coupling, which is left out, narrows the band gap by an estimated 0.53 eV, and may move the onsets by as much.", "The onsets share the error of HSE06's gap. In our tests on 44 magnetic insulators of 3d metals, HSE06 missed the measured gap, mostly an edge of absorption, by 0.7 eV on average, and was usually too wide.", "The remaining notes are on the crystal's structure and ground state.", "In our tests on five chlorides and bromides, the gap in r²SCAN with a U was up to 1.5 eV too narrow.", "With spin–orbit coupling a gap in r²SCAN+U+rVV10 is usually too narrow, so it needn't be nearer the real one than the gap without.", "r²SCAN+U+rVV10 can choose the wrong magnetic order, or give one to a crystal that really has none."], "structure": {"cell": {"a": 5.924, "b": 7.843, "c": 6.232, "beta": 91.08}, "sites": [["Pb", "1a", 0, 0, 0], ["Mg", "1b", 0, 0.5, 0], ["Mn", "2l", 0.5, 0.2615, 0.5], ["Cl", "2m", 0.2789, 0, 0.6343], ["Cl", "2n", 0.2611, 0.5, 0.6652], ["Cl", "4o", 0.2479, 0.2801, 0.1674]], "relaxed_in": "r²SCAN+U+rVV10 (U = 1.7 eV on Mn)", "starting_structure": "a calculated one from the Alexandria database"}, "values": {"refractive_index_at_long_wavelengths": 1.89, "electronic_permittivity": 3.57, "refractive_index_at_589_nm": 1.93, "refractive_index_at_589_nm_by_polarisation": {"at 34° from a": 1.91, "at 33° from c": 1.93, "along b": 1.96}, "birefringence_at_long_wavelengths": 0.043, "birefringence_at_589_nm": 0.046, "abbe_number": 30, "onset_of_direct_absorption_at_1_per_μm_eV": 4.9, "onset_above_band_gap_eV": 0.2, "onset_of_direct_absorption_at_10_per_μm_eV": 5.11, "direct_absorption_at_589_nm_per_μm": 0, "efficiency_of_an_ideal_solar_cell_0.5_μm_thick_by_direct_absorption_percent": 0.0}, "ground_state": {"method": "r²SCAN+U+rVV10", "program": "dft", "energy_above_hull_meV_per_atom": 55, "magnetic_order": "antiferromagnetic"}, "notes_on_the_results": {"notes": ["Every transition is moved up by 0.69 eV, which makes the least direct gap 4.77 eV, as in HSE06. The band gap in HSE06 is 4.70 eV, and without phonons nothing is absorbed between the two.", "The transition across r²SCAN+U+rVV10's least direct gap is forbidden or nearly so: its Kane energy 2|p|²/m is under 0.01 eV. The first transition at that point whose mean Kane energy is 1 eV or more lies 0.24 eV higher.", "Some polarisation reaches 1 per μm at 4.85 eV, and at 5.09 eV all of them do, a spread of 0.23 eV. The first polarisation lies at 37° from c and the last at 38° from a, 90° apart.", "Up to 12 eV, the mean ε₂, smoothed by 0.1 eV, has a peak of 4.6 at 6.8 eV."]}, "run_times": {"this_property": ["HSE06 single point with band energies (24 atoms, 12 k-points, bands at 5 k-points, spin-polarised): 1.7 min on 16 vCPUs (Intel Xeon).", "r²SCAN+U+rVV10 single point with independent-particle optics (24 atoms, 75 k-points, 236 bands, k·p interpolation between the k-points, spin-polarised): 5.2 min on 16 vCPUs (Intel Xeon).", "r²SCAN+U+rVV10 single point with independent-particle optics (24 atoms, 75 k-points, 1 k-point for the optics, 74 empty bands, spin-polarised): 2.3 min on 16 vCPUs (Intel Xeon).", "Together these used 2.5 vCPU-hours."]}}